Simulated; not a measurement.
{"formula": "Bi4Cu4S9", "space_group": "Pnma", "property": "point defect", "of": {"defect": "Cl on S's site", "site": ["S", "4c", 0.0303, 0.25, 0.8842]}, "method": {"name": "DD-RSH-CAM supercell at one k-point, with the atoms held where r²SCAN left them after a search in PBEsol, and corrected for its size", "program": "VASP 6.6.1, with our DFT code for the band gap and the permittivities, our DFT code for the step to the valence-band top, and pydefect 0.10.1 for the correction", "known_error": "Seventeen donors' levels were 0.19 eV from measured ones on average, but the six deeper than 0.1 eV were 0.4 off and the worst 1.7. Any check of this hybrid's levels against measurement, here or in the notes, used r²SCAN's step from the supercell's highest filled level to the valence-band top. None was repeated with the hybrid's own step, which is used here. That step is calculated in our DFT code, and is taken to be the same in VASP."}, "notes": ["Only the nearest neighbours are listed, so longer bonds may be left out.", "The remaining notes are on the crystal's structure and ground state.", "The ground state's band edges weren't searched for again with spin–orbit coupling, so its gap with that may be too wide. The ground state's two gaps alone don't show whether spin–orbit coupling has inverted the bands.", "r²SCAN puts Cu's and Ag's filled d levels too high, so such a compound's gap is typically 0.6 to 1.1 eV too narrow, and can close.", "With spin–orbit coupling a gap in r²SCAN is usually too narrow, unless the bands are inverted, so it needn't be nearer the real one than the gap without."], "caution": "Some of these results are doubtful; see the notes after them.", "values": {"host_band_gap_eV": 1.73, "stable_charges": [1, -1], "further_charges_may_be_stable": true, "transition_levels": [{"charges": "+1/-1", "above_valence_band_eV": 1.7, "below_conduction_band_eV": 0.03}]}, "structure": {"cell": {"a": 31.896, "b": 3.924, "c": 11.616}, "sites": [["Bi", "4c", 0.0275, 0.25, 0.1302], ["Bi", "4c", 0.2205, 0.25, 0.8524], ["Bi", "4c", 0.3918, 0.25, 0.2644], ["Bi", "4c", 0.4097, 0.25, 0.896], ["Cu", "4c", 0.0153, 0.25, 0.5816], ["Cu", "4c", 0.1362, 0.25, 0.1122], ["Cu", "4c", 0.1947, 0.25, 0.5657], ["Cu", "4c", 0.3053, 0.25, 0.6575], ["S", "4c", 0.0203, 0.25, 0.3691], ["S", "4c", 0.0303, 0.25, 0.8842], ["S", "4c", 0.0857, 0.25, 0.6089], ["S", "4c", 0.1435, 0.25, 0.9195], ["S", "4c", 0.154, 0.25, 0.4027], ["S", "4c", 0.1899, 0.25, 0.2473], ["S", "4c", 0.2628, 0.25, 0.5068], ["S", "4c", 0.3165, 0.25, 0.1733], ["S", "4c", 0.4023, 0.25, 0.6683]], "relaxed_in": "r²SCAN", "starting_structure": "a measured one from the Crystallography Open Database"}, "ground_state": {"method": "r²SCAN", "program": "our DFT code", "energy_above_hull_meV_per_atom": 17, "magnetic_order": "none"}, "notes_on_the_results": {"notes": ["Charges from +1 to −1 were calculated, in a supercell of 204 atoms whose images lie 11.6 Å apart. There, at one mean-value k-point, away from Γ, VASP relaxed 14 defect structures with PBEsol, and then, with r²SCAN, the best at each charge that the defect held. A relaxation stops, often at its first step in the second functional, once it is predicted to gain under 4 meV more in the first or 8 meV in the second, and that gain is counted. One that runs out of steps may have up to 50 meV left. The size correction (after Kumagai and Oba) uses a static permittivity of 22 to 103 by axis. Of three sites it is on the one that is lowest at a charge of +1, by 0.21 and 0.57 eV in PBEsol. Its other charges were started only there, and on another site its levels may differ. Of the nine sites that S has, only three were calculated.", "VASP then ran DD-RSH-CAM on four of the defect's structures and on the perfect cell, with the atoms held. Those are the states that were stable in r²SCAN or might become so, and the hybrid hasn't tested any other charge. The valence-band top is the perfect cell's highest level, moved by DD-RSH-CAM's own step from its k-point to the true top, and the gap of 1.7 eV is DD-RSH-CAM's by our DFT code. These values leave out spin–orbit coupling, which narrows the ground state's gap by 0.48 eV. The step from the perfect cell's highest filled level to the valence-band top is 0.07 eV, by two DD-RSH-CAM runs in our DFT code on r²SCAN's structures: the perfect supercell at its one k-point, and the crystal's own cell on a k-mesh. Having only one k-point shifts that level, usually downwards through the exact exchange, and counting the step from it cancels that error. DD-RSH-CAM's share of exact exchange falls from 100% at short range to 8% at long range, which is the inverse of the crystal's electronic permittivity, and is half way between at 0.4 Å. In our tests DD-RSH-CAM gives Cu₂O its measured gap, but makes those of CuCl, CuBr and CuI 0.5 to 0.8 eV too wide.", "As the Fermi level rises through the gap, the defect's charge goes from +1 to −1. (+1/−1) lies 1.70 eV above the valence-band top and 0.03 eV below the conduction-band bottom. It takes more than one electron at once, but there the charge 0 lies 0.03 eV higher by a hydrogen-like estimate, so near that a negative U isn't shown.", "Counting from the valence-band top, the study from r²SCAN's energies, in HSE06's gap of 1.5 eV, has (+1/−1) at 1.40 eV. That puts (+1/−1) 0.15 eV below HSE06's conduction-band bottom.", "At a charge of +1, it has 5 Bi at 2.93 to 3.45 Å and 1 Cu at 3.41 Å, where S had 5 Bi at 2.70 to 3.46 Å and 1 Cu at 3.55 Å. At a charge of −1, it has 3 Bi at 2.73 to 2.99 Å and 1 S at 3.10 Å, where S had 3 Bi at 2.70 to 2.86 Å (of which 1 Bi is now 3.78 Å away), and lies 1.1 Å off the site.", "The level (+1/−1) lies so near the conduction-band bottom that the charge −1 may not be stable.", "The remaining notes are on the crystal's structure and ground state.", "Learned potentials relaxed some other structures of this formula and put them higher, and DFT didn't calculate them, so one may still be lower."]}, "run_times": {"this_property": ["Our DFT code, r²SCAN DFPT permittivity and Born charges with their ground state (68 atoms, 20 k-points, 88-point k-mesh for the density and further k-points of its own for the field's response): 23 min on 32 vCPUs (Intel Xeon).", "Our DFT code, RPA@r²SCAN dielectric matrix at one q-point with its ground state (68 atoms, 2 k-points, 6,065 empty bands, 100 eV screening cutoff): 78 min on 16 vCPUs (Intel Xeon).", "Our DFT code, DD-RSH-CAM single point (68 atoms, 6 k-points): 22 min on 32 vCPUs (Intel Xeon).", "Our DFT code, DD-RSH-CAM's screened stand-in single point with band energies (68 atoms, 6 k-points, bands at 3 k-points): 29 min on 32 vCPUs (Intel Xeon).", "Our DFT code, r²SCAN single point (68 atoms, 10 k-points): 23 s on 16 vCPUs (AMD EPYC).", "Our DFT code, HSE06 single point with band energies (68 atoms, 6 k-points, bands at 3 k-points): 16 min on 32 vCPUs (Intel Xeon).", "Our DFT code, r²SCAN single point with band energies (68 atoms, 16 k-points, bands at 4 k-points): 26 s on 16 vCPUs (AMD EPYC).", "Our DFT code, r²SCAN DFPT Γ-point phonons, permittivity and Born charges with their ground state (68 atoms, 20 k-points, 88-point k-mesh for the density and further k-points of its own for the field's response): 23 min on 32 vCPUs (AMD EPYC).", "pydefect, finite-size charge corrections, 27 runs: 3 to 27 s each on 4 vCPUs, summing to 4.0 min.", "Our DFT code, DD-RSH-CAM single point of the perfect supercell for the step to the valence-band top (204 atoms, 1 k-point): 9.7 min on 16 vCPUs (Intel Xeon).", "Our DFT code, DD-RSH-CAM single point with band edges for the step to the valence-band top (68 atoms, 21 k-points): 11 min on 16 vCPUs (Intel Xeon).", "Its runs, timed or not, include those on the perfect crystal, and the semilocal search for the defect's structures."]}}